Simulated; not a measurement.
{"series": "Quadrupole couplings: pairs of H in oxygen vacancies in amorphous InGaZnO₄ (cooled at 270 K/ps)", "what_changes": "the site", "about": "These values are gathered from the members' own records, and the series may have further members that aren't given here. A pair of members is compared in the methods that have both. The methods disagree on it if two put it in opposite orders, each by more than any stated margin, and it's otherwise too close to tell if one is within that margin. Signs are counted likewise. A percentage is null where the mean size is within the margin. Agreement between methods doesn't show that they're right.", "quantities": [{"quantity": "the size of ⁷¹Ga's C_Q at the nearest metal to an H on metal at charge 0, in MHz", "methods_and_checks": ["Plane-wave PAW DFT in VASP 6.6.1, with the potentials In_d, Ga_d_GW, Zn, O and H, at 450 eV, in a periodic amorphous cell of about 72 metal atoms, made self-consistent at the one k-point (¼, ¼, ¼). Each run begins with a rough one in PBEsol, which in a charged cell gives a BRMIX warning, as it starts from neutral atoms. Every run is a single point at a structure that r²SCAN relaxed in our DFT code, in a cell that a learned potential had quenched. A defect's structure is a minimum from a search about one site. It needn't be the lowest there, nor its charge the stable one. The cell has one defect for about 100 O, and a uniform background cancels any charge. Its O are matched to the perfect film's by the least movement, which also names any vacant site, and a distance from the defect is from the nearest of that site and its H. r²SCAN and LAK are meta-GGAs, and HSE06 is a screened hybrid. A quadrupole coupling, as NMR sees it, is C_Q = eQV_zz/h, where V_zz is the largest principal value in size of the electric field gradient at the nucleus, with the atoms at rest and no spin. η is that tensor's asymmetry, from 0 to 1, and near 1 the sign of C_Q means little. Q is 2.85783 for ²H, −25.58 for ¹⁷O, 772 for ¹¹⁵In, 107 for ⁷¹Ga and 122 for ⁶⁷Zn, in mb (Pyykkö, Mol. Phys. 116, 1328, 2018), the last good to 8%. The cores are frozen, so their polarisation is left out. The atoms described are any H, any hydroxyl's O, the nearest metal to any H on metal and, where electrons are trapped, the nearby metal or pair of metals whose spheres gain most s electrons in r²SCAN. Beside an H, those must also match the metals that hold the electrons in our DFT code. If that leaves no O or no metal, the most changed one is added, which is that within 4 Å whose 1s level the defect moves most, up or down. In, Ga and Zn count as bonded to O within 2.65, 2.35 and 2.5 Å, and to H within 2.45, 2.2 and 2.25, and H to O within 1.3. Against PySCF's r²SCAN with all electrons in 11 small molecules, the gradients at In, Ga and Zn were on average 10 to 12% too small with the usual potentials, and 2 to 4% with semicore ones, which free the next s and p shells. With either they were about 4% too small at O, and 3% too large at H. In four cells of amorphous InGaZnO₄, semicore potentials raised In's by 10%, Ga's by 9% and Zn's by 4%. No value here is corrected for that. In five defects' cells with the usual potentials, a cutoff of 600 eV or four k-points moved an element's in r²SCAN by under 1% on average. No larger cell was tried, and no second code has repeated a film. Against seven measured couplings of Zn, Ga and O in crystalline oxides and hydroxides, r²SCAN's median miss was 20%, which misses our bar of 15%, LAK's 20% and HSE06's 18%. r²SCAN's were 20 to 26% too small at three Ga, 43% at the one Zn, and up to 17% too large at three O. With semicore potentials, which we tried afterwards, its median miss was 18%. We found none at In or H, or in a film."], "members": [{"member": "cell 1, site 118, Ga 39 (3 O and 1 H)", "r²SCAN": 14.5, "LAK": 14.6, "HSE06": 14.8}, {"member": "cell 2, site 133, Ga 46 (3 O and 1 H)", "note": "Its form leaves a lasting rearrangement of the film.", "r²SCAN": 25.3, "LAK": 25.3, "HSE06": 25.8}, {"member": "cell 4, site 79, Ga 26 (3 O and 2 H)", "r²SCAN": 22.4, "LAK": 22.7, "HSE06": 23.4}, {"member": "cell 5, site 122, Ga 31 (3 O and 1 H)", "note": "Its form leaves a lasting rearrangement of the film.", "r²SCAN": 14.3, "LAK": 14.4, "HSE06": 15.1}, {"member": "cell 5, site 122, Ga 33 (3 O and 1 H)", "note": "Its form leaves a lasting rearrangement of the film.", "r²SCAN": 34.2, "LAK": 34.3, "HSE06": 35.1}, {"member": "cell 6, site 118, Ga 27 (3 O and 1 H)", "note": "Its form leaves a lasting rearrangement of the film.", "r²SCAN": 40.6, "LAK": 40.2, "HSE06": 41.8}, {"member": "cell 7, site 73, Ga 34 (4 O and 1 H)", "r²SCAN": 14.6, "LAK": 14.5, "HSE06": 15.3}, {"member": "cell 7, site 73, Ga 39 (4 O and 1 H)", "r²SCAN": 5.7, "LAK": 5.5, "HSE06": 5.9}], "agreement": {"margin": 0.2, "all methods": {"on_each_member's_sign": {"agree": 8, "disagree": 0}, "on_each_pair's_order": {"agree": 25, "disagree": 0, "too_close_to_tell": 3}}, "LAK against r²SCAN": {"on_each_member's_sign": {"agree": 8, "disagree": 0}, "on_each_pair's_order": {"agree": 25, "disagree": 0, "too_close_to_tell": 3}, "mean_difference": -0.0125, "mean_absolute_difference_as_percent_of_the_mean_size": 0.8, "mean_absolute_difference_in_changes_between_members_as_percent_of_their_mean_size": 1.8}, "HSE06 against r²SCAN": {"on_each_member's_sign": {"agree": 8, "disagree": 0}, "on_each_pair's_order": {"agree": 25, "disagree": 0, "too_close_to_tell": 3}, "mean_difference": 0.7, "mean_absolute_difference_as_percent_of_the_mean_size": 3.3, "mean_absolute_difference_in_changes_between_members_as_percent_of_their_mean_size": 3.1}}}, {"quantity": "the size of ⁷¹Ga's C_Q at the nearest metal to an H on metal at charge +2, in MHz", "methods_and_checks": ["Plane-wave PAW DFT in VASP 6.6.1, with the potentials In_d, Ga_d_GW, Zn, O and H, at 450 eV, in a periodic amorphous cell of about 72 metal atoms, made self-consistent at the one k-point (¼, ¼, ¼). Each run begins with a rough one in PBEsol, which in a charged cell gives a BRMIX warning, as it starts from neutral atoms. Every run is a single point at a structure that r²SCAN relaxed in our DFT code, in a cell that a learned potential had quenched. A defect's structure is a minimum from a search about one site. It needn't be the lowest there, nor its charge the stable one. The cell has one defect for about 100 O, and a uniform background cancels any charge. Its O are matched to the perfect film's by the least movement, which also names any vacant site, and a distance from the defect is from the nearest of that site and its H. r²SCAN and LAK are meta-GGAs, and HSE06 is a screened hybrid. A quadrupole coupling, as NMR sees it, is C_Q = eQV_zz/h, where V_zz is the largest principal value in size of the electric field gradient at the nucleus, with the atoms at rest and no spin. η is that tensor's asymmetry, from 0 to 1, and near 1 the sign of C_Q means little. Q is 2.85783 for ²H, −25.58 for ¹⁷O, 772 for ¹¹⁵In, 107 for ⁷¹Ga and 122 for ⁶⁷Zn, in mb (Pyykkö, Mol. Phys. 116, 1328, 2018), the last good to 8%. The cores are frozen, so their polarisation is left out. The atoms described are any H, any hydroxyl's O, the nearest metal to any H on metal and, where electrons are trapped, the nearby metal or pair of metals whose spheres gain most s electrons in r²SCAN. Beside an H, those must also match the metals that hold the electrons in our DFT code. If that leaves no O or no metal, the most changed one is added, which is that within 4 Å whose 1s level the defect moves most, up or down. In, Ga and Zn count as bonded to O within 2.65, 2.35 and 2.5 Å, and to H within 2.45, 2.2 and 2.25, and H to O within 1.3. Against PySCF's r²SCAN with all electrons in 11 small molecules, the gradients at In, Ga and Zn were on average 10 to 12% too small with the usual potentials, and 2 to 4% with semicore ones, which free the next s and p shells. With either they were about 4% too small at O, and 3% too large at H. In four cells of amorphous InGaZnO₄, semicore potentials raised In's by 10%, Ga's by 9% and Zn's by 4%. No value here is corrected for that. In five defects' cells with the usual potentials, a cutoff of 600 eV or four k-points moved an element's in r²SCAN by under 1% on average. No larger cell was tried, and no second code has repeated a film. Against seven measured couplings of Zn, Ga and O in crystalline oxides and hydroxides, r²SCAN's median miss was 20%, which misses our bar of 15%, LAK's 20% and HSE06's 18%. r²SCAN's were 20 to 26% too small at three Ga, 43% at the one Zn, and up to 17% too large at three O. With semicore potentials, which we tried afterwards, its median miss was 18%. We found none at In or H, or in a film."], "members": [{"member": "cell 1, site 118, Ga 39 (4 O and 1 H)", "r²SCAN": 19.6, "LAK": 20.0, "HSE06": 20.1}, {"member": "cell 4, site 79, Ga 26 (3 O and 1 H)", "r²SCAN": 9.9, "LAK": 10.0, "HSE06": 10.7}, {"member": "cell 5, site 122, Ga 31 (3 O and 1 H)", "note": "Its form leaves a lasting rearrangement of the film.", "r²SCAN": 16.8, "LAK": 16.7, "HSE06": 17.5}, {"member": "cell 6, site 118, Ga 27 (3 O and 1 H)", "r²SCAN": 27.9, "LAK": 27.5, "HSE06": 28.7}, {"member": "cell 7, site 73, Ga 34 (4 O and 1 H)", "r²SCAN": 15.3, "LAK": 15.3, "HSE06": 16.1}], "agreement": {"margin": 0.2, "all methods": {"on_each_member's_sign": {"agree": 5, "disagree": 0}, "on_each_pair's_order": {"agree": 10, "disagree": 0}}, "LAK against r²SCAN": {"on_each_member's_sign": {"agree": 5, "disagree": 0}, "on_each_pair's_order": {"agree": 10, "disagree": 0}, "mean_difference": 0.0, "mean_absolute_difference_as_percent_of_the_mean_size": 1.1, "mean_absolute_difference_in_changes_between_members_as_percent_of_their_mean_size": 4.5}, "HSE06 against r²SCAN": {"on_each_member's_sign": {"agree": 5, "disagree": 0}, "on_each_pair's_order": {"agree": 10, "disagree": 0}, "mean_difference": 0.72, "mean_absolute_difference_as_percent_of_the_mean_size": 4.0, "mean_absolute_difference_in_changes_between_members_as_percent_of_their_mean_size": 1.7}}}, {"quantity": "the size of ²H's C_Q at an H on metal at charge 0, in MHz", "methods_and_checks": ["Plane-wave PAW DFT in VASP 6.6.1, with the potentials In_d, Ga_d_GW, Zn, O and H, at 450 eV, in a periodic amorphous cell of about 72 metal atoms, made self-consistent at the one k-point (¼, ¼, ¼). Each run begins with a rough one in PBEsol, which in a charged cell gives a BRMIX warning, as it starts from neutral atoms. Every run is a single point at a structure that r²SCAN relaxed in our DFT code, in a cell that a learned potential had quenched. A defect's structure is a minimum from a search about one site. It needn't be the lowest there, nor its charge the stable one. The cell has one defect for about 100 O, and a uniform background cancels any charge. Its O are matched to the perfect film's by the least movement, which also names any vacant site, and a distance from the defect is from the nearest of that site and its H. r²SCAN and LAK are meta-GGAs, and HSE06 is a screened hybrid. A quadrupole coupling, as NMR sees it, is C_Q = eQV_zz/h, where V_zz is the largest principal value in size of the electric field gradient at the nucleus, with the atoms at rest and no spin. η is that tensor's asymmetry, from 0 to 1, and near 1 the sign of C_Q means little. Q is 2.85783 for ²H, −25.58 for ¹⁷O, 772 for ¹¹⁵In, 107 for ⁷¹Ga and 122 for ⁶⁷Zn, in mb (Pyykkö, Mol. Phys. 116, 1328, 2018), the last good to 8%. The cores are frozen, so their polarisation is left out. The atoms described are any H, any hydroxyl's O, the nearest metal to any H on metal and, where electrons are trapped, the nearby metal or pair of metals whose spheres gain most s electrons in r²SCAN. Beside an H, those must also match the metals that hold the electrons in our DFT code. If that leaves no O or no metal, the most changed one is added, which is that within 4 Å whose 1s level the defect moves most, up or down. In, Ga and Zn count as bonded to O within 2.65, 2.35 and 2.5 Å, and to H within 2.45, 2.2 and 2.25, and H to O within 1.3. Against PySCF's r²SCAN with all electrons in 11 small molecules, the gradients at In, Ga and Zn were on average 10 to 12% too small with the usual potentials, and 2 to 4% with semicore ones, which free the next s and p shells. With either they were about 4% too small at O, and 3% too large at H. In four cells of amorphous InGaZnO₄, semicore potentials raised In's by 10%, Ga's by 9% and Zn's by 4%. No value here is corrected for that. In five defects' cells with the usual potentials, a cutoff of 600 eV or four k-points moved an element's in r²SCAN by under 1% on average. No larger cell was tried, and no second code has repeated a film. Against seven measured couplings of Zn, Ga and O in crystalline oxides and hydroxides, r²SCAN's median miss was 20%, which misses our bar of 15%, LAK's 20% and HSE06's 18%. r²SCAN's were 20 to 26% too small at three Ga, 43% at the one Zn, and up to 17% too large at three O. With semicore potentials, which we tried afterwards, its median miss was 18%. We found none at In or H, or in a film."], "members": [{"member": "cell 1, site 118, H 167 (In2Ga)", "r²SCAN": 0.056, "LAK": 0.058, "HSE06": 0.058}, {"member": "cell 1, site 118, H 168 (In)", "r²SCAN": 0.053, "LAK": 0.055, "HSE06": 0.054}, {"member": "cell 2, site 133, H 167 (In)", "note": "Its form leaves a lasting rearrangement of the film.", "r²SCAN": 0.062, "LAK": 0.065, "HSE06": 0.062}, {"member": "cell 2, site 133, H 168 (GaZn)", "note": "Its form leaves a lasting rearrangement of the film.", "r²SCAN": 0.078, "LAK": 0.081, "HSE06": 0.082}, {"member": "cell 3, site 167, H 167 (GaZn)", "note": "Its form leaves a lasting rearrangement of the film.", "r²SCAN": 0.07, "LAK": 0.072, "HSE06": 0.074}, {"member": "cell 3, site 167, H 168 (InZn)", "note": "Its form leaves a lasting rearrangement of the film.", "r²SCAN": 0.063, "LAK": 0.065, "HSE06": 0.064}, {"member": "cell 4, site 79, H 167 (GaZn2)", "r²SCAN": 0.037, "LAK": 0.038, "HSE06": 0.04}, {"member": "cell 4, site 79, H 168 (InGa)", "r²SCAN": 0.088, "LAK": 0.091, "HSE06": 0.091}, {"member": "cell 5, site 122, H 167 (GaZn)", "note": "Its form leaves a lasting rearrangement of the film.", "r²SCAN": 0.073, "LAK": 0.076, "HSE06": 0.075}, {"member": "cell 5, site 122, H 168 (GaZn)", "note": "Its form leaves a lasting rearrangement of the film.", "r²SCAN": 0.068, "LAK": 0.071, "HSE06": 0.07}, {"member": "cell 6, site 118, H 167 (Ga)", "note": "Its form leaves a lasting rearrangement of the film.", "r²SCAN": 0.086, "LAK": 0.09, "HSE06": 0.086}, {"member": "cell 6, site 118, H 168 (InZn)", "note": "Its form leaves a lasting rearrangement of the film.", "r²SCAN": 0.061, "LAK": 0.064, "HSE06": 0.063}, {"member": "cell 7, site 73, H 167 (InGa)", "r²SCAN": 0.071, "LAK": 0.073, "HSE06": 0.074}, {"member": "cell 7, site 73, H 168 (InGa)", "r²SCAN": 0.068, "LAK": 0.071, "HSE06": 0.072}, {"member": "cell 8, site 125, H 167 (Zn2)", "r²SCAN": 0.102, "LAK": 0.105, "HSE06": 0.105}, {"member": "cell 8, site 125, H 168 (Zn2)", "r²SCAN": 0.071, "LAK": 0.073, "HSE06": 0.073}], "agreement": {"margin": 0.002, "all methods": {"on_each_member's_sign": {"agree": 16, "disagree": 0}, "on_each_pair's_order": {"agree": 103, "disagree": 0, "too_close_to_tell": 17}}, "LAK against r²SCAN": {"on_each_member's_sign": {"agree": 16, "disagree": 0}, "on_each_pair's_order": {"agree": 104, "disagree": 0, "too_close_to_tell": 16}, "mean_difference": 0.00256, "mean_absolute_difference_as_percent_of_the_mean_size": 3.7, "mean_absolute_difference_in_changes_between_members_as_percent_of_their_mean_size": 4.6}, "HSE06 against r²SCAN": {"on_each_member's_sign": {"agree": 16, "disagree": 0}, "on_each_pair's_order": {"agree": 105, "disagree": 0, "too_close_to_tell": 15}, "mean_difference": 0.00225, "mean_absolute_difference_as_percent_of_the_mean_size": 3.3, "mean_absolute_difference_in_changes_between_members_as_percent_of_their_mean_size": 8.7}}}, {"quantity": "the size of ²H's C_Q at an H on metal at charge +2, in MHz", "methods_and_checks": ["Plane-wave PAW DFT in VASP 6.6.1, with the potentials In_d, Ga_d_GW, Zn, O and H, at 450 eV, in a periodic amorphous cell of about 72 metal atoms, made self-consistent at the one k-point (¼, ¼, ¼). Each run begins with a rough one in PBEsol, which in a charged cell gives a BRMIX warning, as it starts from neutral atoms. Every run is a single point at a structure that r²SCAN relaxed in our DFT code, in a cell that a learned potential had quenched. A defect's structure is a minimum from a search about one site. It needn't be the lowest there, nor its charge the stable one. The cell has one defect for about 100 O, and a uniform background cancels any charge. Its O are matched to the perfect film's by the least movement, which also names any vacant site, and a distance from the defect is from the nearest of that site and its H. r²SCAN and LAK are meta-GGAs, and HSE06 is a screened hybrid. A quadrupole coupling, as NMR sees it, is C_Q = eQV_zz/h, where V_zz is the largest principal value in size of the electric field gradient at the nucleus, with the atoms at rest and no spin. η is that tensor's asymmetry, from 0 to 1, and near 1 the sign of C_Q means little. Q is 2.85783 for ²H, −25.58 for ¹⁷O, 772 for ¹¹⁵In, 107 for ⁷¹Ga and 122 for ⁶⁷Zn, in mb (Pyykkö, Mol. Phys. 116, 1328, 2018), the last good to 8%. The cores are frozen, so their polarisation is left out. The atoms described are any H, any hydroxyl's O, the nearest metal to any H on metal and, where electrons are trapped, the nearby metal or pair of metals whose spheres gain most s electrons in r²SCAN. Beside an H, those must also match the metals that hold the electrons in our DFT code. If that leaves no O or no metal, the most changed one is added, which is that within 4 Å whose 1s level the defect moves most, up or down. In, Ga and Zn count as bonded to O within 2.65, 2.35 and 2.5 Å, and to H within 2.45, 2.2 and 2.25, and H to O within 1.3. Against PySCF's r²SCAN with all electrons in 11 small molecules, the gradients at In, Ga and Zn were on average 10 to 12% too small with the usual potentials, and 2 to 4% with semicore ones, which free the next s and p shells. With either they were about 4% too small at O, and 3% too large at H. In four cells of amorphous InGaZnO₄, semicore potentials raised In's by 10%, Ga's by 9% and Zn's by 4%. No value here is corrected for that. In five defects' cells with the usual potentials, a cutoff of 600 eV or four k-points moved an element's in r²SCAN by under 1% on average. No larger cell was tried, and no second code has repeated a film. Against seven measured couplings of Zn, Ga and O in crystalline oxides and hydroxides, r²SCAN's median miss was 20%, which misses our bar of 15%, LAK's 20% and HSE06's 18%. r²SCAN's were 20 to 26% too small at three Ga, 43% at the one Zn, and up to 17% too large at three O. With semicore potentials, which we tried afterwards, its median miss was 18%. We found none at In or H, or in a film."], "members": [{"member": "cell 1, site 118, H 167 (In2Ga)", "r²SCAN": 0.053, "LAK": 0.054, "HSE06": 0.054}, {"member": "cell 2, site 133, H 167 (GaZn)", "r²SCAN": 0.082, "LAK": 0.084, "HSE06": 0.085}, {"member": "cell 3, site 167, H 167 (Zn2)", "note": "Its form leaves a lasting rearrangement of the film.", "r²SCAN": 0.063, "LAK": 0.065, "HSE06": 0.065}, {"member": "cell 4, site 79, H 167 (InGa)", "r²SCAN": 0.074, "LAK": 0.078, "HSE06": 0.076}, {"member": "cell 5, site 122, H 167 (GaZn)", "note": "Its form leaves a lasting rearrangement of the film.", "r²SCAN": 0.072, "LAK": 0.074, "HSE06": 0.074}, {"member": "cell 6, site 118, H 167 (InGa)", "r²SCAN": 0.086, "LAK": 0.09, "HSE06": 0.088}, {"member": "cell 7, site 73, H 167 (InGa)", "r²SCAN": 0.076, "LAK": 0.079, "HSE06": 0.079}, {"member": "cell 8, site 125, H 167 (Zn2)", "r²SCAN": 0.063, "LAK": 0.065, "HSE06": 0.065}], "agreement": {"margin": 0.002, "all methods": {"on_each_member's_sign": {"agree": 8, "disagree": 0}, "on_each_pair's_order": {"agree": 25, "disagree": 0, "too_close_to_tell": 3}}, "LAK against r²SCAN": {"on_each_member's_sign": {"agree": 8, "disagree": 0}, "on_each_pair's_order": {"agree": 25, "disagree": 0, "too_close_to_tell": 3}, "mean_difference": 0.0025, "mean_absolute_difference_as_percent_of_the_mean_size": 3.5, "mean_absolute_difference_in_changes_between_members_as_percent_of_their_mean_size": 9.3}, "HSE06 against r²SCAN": {"on_each_member's_sign": {"agree": 8, "disagree": 0}, "on_each_pair's_order": {"agree": 25, "disagree": 0, "too_close_to_tell": 3}, "mean_difference": 0.00213, "mean_absolute_difference_as_percent_of_the_mean_size": 3.0, "mean_absolute_difference_in_changes_between_members_as_percent_of_their_mean_size": 5.2}}}, {"quantity": "the size of ²H's C_Q at a hydroxyl's H at charge +2, in MHz", "methods_and_checks": ["Plane-wave PAW DFT in VASP 6.6.1, with the potentials In_d, Ga_d_GW, Zn, O and H, at 450 eV, in a periodic amorphous cell of about 72 metal atoms, made self-consistent at the one k-point (¼, ¼, ¼). Each run begins with a rough one in PBEsol, which in a charged cell gives a BRMIX warning, as it starts from neutral atoms. Every run is a single point at a structure that r²SCAN relaxed in our DFT code, in a cell that a learned potential had quenched. A defect's structure is a minimum from a search about one site. It needn't be the lowest there, nor its charge the stable one. The cell has one defect for about 100 O, and a uniform background cancels any charge. Its O are matched to the perfect film's by the least movement, which also names any vacant site, and a distance from the defect is from the nearest of that site and its H. r²SCAN and LAK are meta-GGAs, and HSE06 is a screened hybrid. A quadrupole coupling, as NMR sees it, is C_Q = eQV_zz/h, where V_zz is the largest principal value in size of the electric field gradient at the nucleus, with the atoms at rest and no spin. η is that tensor's asymmetry, from 0 to 1, and near 1 the sign of C_Q means little. Q is 2.85783 for ²H, −25.58 for ¹⁷O, 772 for ¹¹⁵In, 107 for ⁷¹Ga and 122 for ⁶⁷Zn, in mb (Pyykkö, Mol. Phys. 116, 1328, 2018), the last good to 8%. The cores are frozen, so their polarisation is left out. The atoms described are any H, any hydroxyl's O, the nearest metal to any H on metal and, where electrons are trapped, the nearby metal or pair of metals whose spheres gain most s electrons in r²SCAN. Beside an H, those must also match the metals that hold the electrons in our DFT code. If that leaves no O or no metal, the most changed one is added, which is that within 4 Å whose 1s level the defect moves most, up or down. In, Ga and Zn count as bonded to O within 2.65, 2.35 and 2.5 Å, and to H within 2.45, 2.2 and 2.25, and H to O within 1.3. Against PySCF's r²SCAN with all electrons in 11 small molecules, the gradients at In, Ga and Zn were on average 10 to 12% too small with the usual potentials, and 2 to 4% with semicore ones, which free the next s and p shells. With either they were about 4% too small at O, and 3% too large at H. In four cells of amorphous InGaZnO₄, semicore potentials raised In's by 10%, Ga's by 9% and Zn's by 4%. No value here is corrected for that. In five defects' cells with the usual potentials, a cutoff of 600 eV or four k-points moved an element's in r²SCAN by under 1% on average. No larger cell was tried, and no second code has repeated a film. Against seven measured couplings of Zn, Ga and O in crystalline oxides and hydroxides, r²SCAN's median miss was 20%, which misses our bar of 15%, LAK's 20% and HSE06's 18%. r²SCAN's were 20 to 26% too small at three Ga, 43% at the one Zn, and up to 17% too large at three O. With semicore potentials, which we tried afterwards, its median miss was 18%. We found none at In or H, or in a film."], "members": [{"member": "cell 1, site 118, H 168 (InGaZn)", "r²SCAN": 0.267, "LAK": 0.267, "HSE06": 0.268}, {"member": "cell 2, site 133, H 168 (In2Zn)", "r²SCAN": 0.256, "LAK": 0.255, "HSE06": 0.258}, {"member": "cell 3, site 167, H 168 (In2Ga)", "note": "Its form leaves a lasting rearrangement of the film.", "r²SCAN": 0.263, "LAK": 0.262, "HSE06": 0.264}, {"member": "cell 4, site 79, H 168 (GaZn)", "r²SCAN": 0.267, "LAK": 0.267, "HSE06": 0.268}, {"member": "cell 5, site 122, H 168 (Zn3)", "note": "Its form leaves a lasting rearrangement of the film.", "r²SCAN": 0.22, "LAK": 0.219, "HSE06": 0.221}, {"member": "cell 6, site 118, H 168 (InZn)", "r²SCAN": 0.252, "LAK": 0.252, "HSE06": 0.253}, {"member": "cell 7, site 73, H 168 (In2Zn)", "r²SCAN": 0.222, "LAK": 0.221, "HSE06": 0.223}, {"member": "cell 8, site 125, H 168 (In2)", "r²SCAN": 0.262, "LAK": 0.262, "HSE06": 0.263}], "agreement": {"margin": 0.002, "all methods": {"on_each_member's_sign": {"agree": 8, "disagree": 0}, "on_each_pair's_order": {"agree": 25, "disagree": 0, "too_close_to_tell": 3}}, "LAK against r²SCAN": {"on_each_member's_sign": {"agree": 8, "disagree": 0}, "on_each_pair's_order": {"agree": 25, "disagree": 0, "too_close_to_tell": 3}, "mean_difference": -0.0005, "mean_absolute_difference_as_percent_of_the_mean_size": 0.2, "mean_absolute_difference_in_changes_between_members_as_percent_of_their_mean_size": 2.7}, "HSE06 against r²SCAN": {"on_each_member's_sign": {"agree": 8, "disagree": 0}, "on_each_pair's_order": {"agree": 25, "disagree": 0, "too_close_to_tell": 3}, "mean_difference": 0.00113, "mean_absolute_difference_as_percent_of_the_mean_size": 0.4, "mean_absolute_difference_in_changes_between_members_as_percent_of_their_mean_size": 1.2}}}, {"quantity": "the size of ¹¹⁵In's C_Q at the nearest metal to an H on metal at charge 0, in MHz", "methods_and_checks": ["Plane-wave PAW DFT in VASP 6.6.1, with the potentials In_d, Ga_d_GW, Zn, O and H, at 450 eV, in a periodic amorphous cell of about 72 metal atoms, made self-consistent at the one k-point (¼, ¼, ¼). Each run begins with a rough one in PBEsol, which in a charged cell gives a BRMIX warning, as it starts from neutral atoms. Every run is a single point at a structure that r²SCAN relaxed in our DFT code, in a cell that a learned potential had quenched. A defect's structure is a minimum from a search about one site. It needn't be the lowest there, nor its charge the stable one. The cell has one defect for about 100 O, and a uniform background cancels any charge. Its O are matched to the perfect film's by the least movement, which also names any vacant site, and a distance from the defect is from the nearest of that site and its H. r²SCAN and LAK are meta-GGAs, and HSE06 is a screened hybrid. A quadrupole coupling, as NMR sees it, is C_Q = eQV_zz/h, where V_zz is the largest principal value in size of the electric field gradient at the nucleus, with the atoms at rest and no spin. η is that tensor's asymmetry, from 0 to 1, and near 1 the sign of C_Q means little. Q is 2.85783 for ²H, −25.58 for ¹⁷O, 772 for ¹¹⁵In, 107 for ⁷¹Ga and 122 for ⁶⁷Zn, in mb (Pyykkö, Mol. Phys. 116, 1328, 2018), the last good to 8%. The cores are frozen, so their polarisation is left out. The atoms described are any H, any hydroxyl's O, the nearest metal to any H on metal and, where electrons are trapped, the nearby metal or pair of metals whose spheres gain most s electrons in r²SCAN. Beside an H, those must also match the metals that hold the electrons in our DFT code. If that leaves no O or no metal, the most changed one is added, which is that within 4 Å whose 1s level the defect moves most, up or down. In, Ga and Zn count as bonded to O within 2.65, 2.35 and 2.5 Å, and to H within 2.45, 2.2 and 2.25, and H to O within 1.3. Against PySCF's r²SCAN with all electrons in 11 small molecules, the gradients at In, Ga and Zn were on average 10 to 12% too small with the usual potentials, and 2 to 4% with semicore ones, which free the next s and p shells. With either they were about 4% too small at O, and 3% too large at H. In four cells of amorphous InGaZnO₄, semicore potentials raised In's by 10%, Ga's by 9% and Zn's by 4%. No value here is corrected for that. In five defects' cells with the usual potentials, a cutoff of 600 eV or four k-points moved an element's in r²SCAN by under 1% on average. No larger cell was tried, and no second code has repeated a film. Against seven measured couplings of Zn, Ga and O in crystalline oxides and hydroxides, r²SCAN's median miss was 20%, which misses our bar of 15%, LAK's 20% and HSE06's 18%. r²SCAN's were 20 to 26% too small at three Ga, 43% at the one Zn, and up to 17% too large at three O. With semicore potentials, which we tried afterwards, its median miss was 18%. We found none at In or H, or in a film."], "members": [{"member": "cell 1, site 118, In 23 (5 O and 1 H)", "r²SCAN": 347.0, "LAK": 344.0, "HSE06": 364.0}, {"member": "cell 2, site 133, In 1 (5 O and 1 H)", "note": "Its form leaves a lasting rearrangement of the film.", "r²SCAN": 394.0, "LAK": 392.0, "HSE06": 412.0}, {"member": "cell 6, site 118, In 19 (5 O and 1 H)", "note": "Its form leaves a lasting rearrangement of the film.", "r²SCAN": 355.0, "LAK": 353.0, "HSE06": 368.0}], "agreement": {"margin": 2.0, "all methods": {"on_each_member's_sign": {"agree": 3, "disagree": 0}, "on_each_pair's_order": {"agree": 3, "disagree": 0}}, "LAK against r²SCAN": {"on_each_member's_sign": {"agree": 3, "disagree": 0}, "on_each_pair's_order": {"agree": 3, "disagree": 0}, "mean_difference": -2.33, "mean_absolute_difference_as_percent_of_the_mean_size": 0.6, "mean_absolute_difference_in_changes_between_members_as_percent_of_their_mean_size": 2.1}, "HSE06 against r²SCAN": {"on_each_member's_sign": {"agree": 3, "disagree": 0}, "on_each_pair's_order": {"agree": 3, "disagree": 0}, "mean_difference": 16.0, "mean_absolute_difference_as_percent_of_the_mean_size": 4.4, "mean_absolute_difference_in_changes_between_members_as_percent_of_their_mean_size": 10.6}}}, {"quantity": "the size of ¹⁷O's C_Q at the most changed O within 4 Å at charge 0, in MHz", "methods_and_checks": ["Plane-wave PAW DFT in VASP 6.6.1, with the potentials In_d, Ga_d_GW, Zn, O and H, at 450 eV, in a periodic amorphous cell of about 72 metal atoms, made self-consistent at the one k-point (¼, ¼, ¼). Each run begins with a rough one in PBEsol, which in a charged cell gives a BRMIX warning, as it starts from neutral atoms. Every run is a single point at a structure that r²SCAN relaxed in our DFT code, in a cell that a learned potential had quenched. A defect's structure is a minimum from a search about one site. It needn't be the lowest there, nor its charge the stable one. The cell has one defect for about 100 O, and a uniform background cancels any charge. Its O are matched to the perfect film's by the least movement, which also names any vacant site, and a distance from the defect is from the nearest of that site and its H. r²SCAN and LAK are meta-GGAs, and HSE06 is a screened hybrid. A quadrupole coupling, as NMR sees it, is C_Q = eQV_zz/h, where V_zz is the largest principal value in size of the electric field gradient at the nucleus, with the atoms at rest and no spin. η is that tensor's asymmetry, from 0 to 1, and near 1 the sign of C_Q means little. Q is 2.85783 for ²H, −25.58 for ¹⁷O, 772 for ¹¹⁵In, 107 for ⁷¹Ga and 122 for ⁶⁷Zn, in mb (Pyykkö, Mol. Phys. 116, 1328, 2018), the last good to 8%. The cores are frozen, so their polarisation is left out. The atoms described are any H, any hydroxyl's O, the nearest metal to any H on metal and, where electrons are trapped, the nearby metal or pair of metals whose spheres gain most s electrons in r²SCAN. Beside an H, those must also match the metals that hold the electrons in our DFT code. If that leaves no O or no metal, the most changed one is added, which is that within 4 Å whose 1s level the defect moves most, up or down. In, Ga and Zn count as bonded to O within 2.65, 2.35 and 2.5 Å, and to H within 2.45, 2.2 and 2.25, and H to O within 1.3. Against PySCF's r²SCAN with all electrons in 11 small molecules, the gradients at In, Ga and Zn were on average 10 to 12% too small with the usual potentials, and 2 to 4% with semicore ones, which free the next s and p shells. With either they were about 4% too small at O, and 3% too large at H. In four cells of amorphous InGaZnO₄, semicore potentials raised In's by 10%, Ga's by 9% and Zn's by 4%. No value here is corrected for that. In five defects' cells with the usual potentials, a cutoff of 600 eV or four k-points moved an element's in r²SCAN by under 1% on average. No larger cell was tried, and no second code has repeated a film. Against seven measured couplings of Zn, Ga and O in crystalline oxides and hydroxides, r²SCAN's median miss was 20%, which misses our bar of 15%, LAK's 20% and HSE06's 18%. r²SCAN's were 20 to 26% too small at three Ga, 43% at the one Zn, and up to 17% too large at three O. With semicore potentials, which we tried afterwards, its median miss was 18%. We found none at In or H, or in a film."], "members": [{"member": "cell 1, site 118, O 129 (In2Ga)", "r²SCAN": 6.8, "LAK": 6.33, "HSE06": 7.07}, {"member": "cell 2, site 133, O 73 (InGaZn2)", "note": "Its form leaves a lasting rearrangement of the film.", "r²SCAN": 2.39, "LAK": 2.25, "HSE06": 2.51}, {"member": "cell 3, site 167, O 139 (In2Ga)", "note": "Its form leaves a lasting rearrangement of the film.", "r²SCAN": 5.94, "LAK": 5.48, "HSE06": 6.2}, {"member": "cell 4, site 79, O 139 (In2Zn2)", "r²SCAN": 1.54, "LAK": 1.45, "HSE06": 1.52}, {"member": "cell 5, site 122, O 150 (InGa2)", "note": "Its form leaves a lasting rearrangement of the film.", "r²SCAN": 3.93, "LAK": 3.74, "HSE06": 4.09}, {"member": "cell 6, site 118, O 112 (InGaZn2)", "note": "Its form leaves a lasting rearrangement of the film.", "r²SCAN": 2.87, "LAK": 2.72, "HSE06": 2.92}, {"member": "cell 7, site 73, O 99 (Ga3)", "r²SCAN": 5.66, "LAK": 5.33, "HSE06": 5.83}, {"member": "cell 8, site 125, O 100 (InZn3)", "r²SCAN": 0.87, "LAK": 0.74, "HSE06": 1.01}], "agreement": {"margin": 0.02, "all methods": {"on_each_member's_sign": {"agree": 8, "disagree": 0}, "on_each_pair's_order": {"agree": 28, "disagree": 0}}, "LAK against r²SCAN": {"on_each_member's_sign": {"agree": 8, "disagree": 0}, "on_each_pair's_order": {"agree": 28, "disagree": 0}, "mean_difference": -0.245, "mean_absolute_difference_as_percent_of_the_mean_size": 6.5, "mean_absolute_difference_in_changes_between_members_as_percent_of_their_mean_size": 6.6}, "HSE06 against r²SCAN": {"on_each_member's_sign": {"agree": 8, "disagree": 0}, "on_each_pair's_order": {"agree": 28, "disagree": 0}, "mean_difference": 0.144, "mean_absolute_difference_as_percent_of_the_mean_size": 4.0, "mean_absolute_difference_in_changes_between_members_as_percent_of_their_mean_size": 4.4}}}, {"quantity": "the size of ¹⁷O's C_Q at a hydroxyl's O at charge +2, in MHz", "methods_and_checks": ["Plane-wave PAW DFT in VASP 6.6.1, with the potentials In_d, Ga_d_GW, Zn, O and H, at 450 eV, in a periodic amorphous cell of about 72 metal atoms, made self-consistent at the one k-point (¼, ¼, ¼). Each run begins with a rough one in PBEsol, which in a charged cell gives a BRMIX warning, as it starts from neutral atoms. Every run is a single point at a structure that r²SCAN relaxed in our DFT code, in a cell that a learned potential had quenched. A defect's structure is a minimum from a search about one site. It needn't be the lowest there, nor its charge the stable one. The cell has one defect for about 100 O, and a uniform background cancels any charge. Its O are matched to the perfect film's by the least movement, which also names any vacant site, and a distance from the defect is from the nearest of that site and its H. r²SCAN and LAK are meta-GGAs, and HSE06 is a screened hybrid. A quadrupole coupling, as NMR sees it, is C_Q = eQV_zz/h, where V_zz is the largest principal value in size of the electric field gradient at the nucleus, with the atoms at rest and no spin. η is that tensor's asymmetry, from 0 to 1, and near 1 the sign of C_Q means little. Q is 2.85783 for ²H, −25.58 for ¹⁷O, 772 for ¹¹⁵In, 107 for ⁷¹Ga and 122 for ⁶⁷Zn, in mb (Pyykkö, Mol. Phys. 116, 1328, 2018), the last good to 8%. The cores are frozen, so their polarisation is left out. The atoms described are any H, any hydroxyl's O, the nearest metal to any H on metal and, where electrons are trapped, the nearby metal or pair of metals whose spheres gain most s electrons in r²SCAN. Beside an H, those must also match the metals that hold the electrons in our DFT code. If that leaves no O or no metal, the most changed one is added, which is that within 4 Å whose 1s level the defect moves most, up or down. In, Ga and Zn count as bonded to O within 2.65, 2.35 and 2.5 Å, and to H within 2.45, 2.2 and 2.25, and H to O within 1.3. Against PySCF's r²SCAN with all electrons in 11 small molecules, the gradients at In, Ga and Zn were on average 10 to 12% too small with the usual potentials, and 2 to 4% with semicore ones, which free the next s and p shells. With either they were about 4% too small at O, and 3% too large at H. In four cells of amorphous InGaZnO₄, semicore potentials raised In's by 10%, Ga's by 9% and Zn's by 4%. No value here is corrected for that. In five defects' cells with the usual potentials, a cutoff of 600 eV or four k-points moved an element's in r²SCAN by under 1% on average. No larger cell was tried, and no second code has repeated a film. Against seven measured couplings of Zn, Ga and O in crystalline oxides and hydroxides, r²SCAN's median miss was 20%, which misses our bar of 15%, LAK's 20% and HSE06's 18%. r²SCAN's were 20 to 26% too small at three Ga, 43% at the one Zn, and up to 17% too large at three O. With semicore potentials, which we tried afterwards, its median miss was 18%. We found none at In or H, or in a film."], "members": [{"member": "cell 1, site 118, O 131 (InGaZn)", "r²SCAN": 5.82, "LAK": 6.04, "HSE06": 5.87}, {"member": "cell 2, site 133, O 98 (In2Zn)", "r²SCAN": 4.12, "LAK": 4.47, "HSE06": 4.13}, {"member": "cell 3, site 167, O 139 (In2Ga)", "note": "Its form leaves a lasting rearrangement of the film.", "r²SCAN": 5.62, "LAK": 5.94, "HSE06": 5.57}, {"member": "cell 4, site 79, O 98 (GaZn)", "r²SCAN": 6.17, "LAK": 6.37, "HSE06": 6.22}, {"member": "cell 5, site 122, O 129 (Zn3)", "note": "Its form leaves a lasting rearrangement of the film.", "r²SCAN": 4.51, "LAK": 4.79, "HSE06": 4.58}, {"member": "cell 6, site 118, O 163 (InZn)", "r²SCAN": 5.66, "LAK": 5.83, "HSE06": 5.74}, {"member": "cell 7, site 73, O 164 (In2Zn)", "r²SCAN": 5.02, "LAK": 5.35, "HSE06": 5.02}, {"member": "cell 8, site 125, O 101 (In2)", "r²SCAN": 6.11, "LAK": 5.99, "HSE06": 6.23}], "agreement": {"margin": 0.02, "all methods": {"on_each_member's_sign": {"agree": 8, "disagree": 0}, "on_each_pair's_order": {"agree": 25, "disagree": 2, "too_close_to_tell": 1}}, "LAK against r²SCAN": {"on_each_member's_sign": {"agree": 8, "disagree": 0}, "on_each_pair's_order": {"agree": 26, "disagree": 2}, "mean_difference": 0.219, "mean_absolute_difference_as_percent_of_the_mean_size": 4.6, "mean_absolute_difference_in_changes_between_members_as_percent_of_their_mean_size": 18.2}, "HSE06 against r²SCAN": {"on_each_member's_sign": {"agree": 8, "disagree": 0}, "on_each_pair's_order": {"agree": 27, "disagree": 0, "too_close_to_tell": 1}, "mean_difference": 0.0413, "mean_absolute_difference_as_percent_of_the_mean_size": 1.0, "mean_absolute_difference_in_changes_between_members_as_percent_of_their_mean_size": 7.1}}}, {"quantity": "the size of ⁶⁷Zn's C_Q at the nearest metal to an H on metal at charge +2, in MHz", "methods_and_checks": ["Plane-wave PAW DFT in VASP 6.6.1, with the potentials In_d, Ga_d_GW, Zn, O and H, at 450 eV, in a periodic amorphous cell of about 72 metal atoms, made self-consistent at the one k-point (¼, ¼, ¼). Each run begins with a rough one in PBEsol, which in a charged cell gives a BRMIX warning, as it starts from neutral atoms. Every run is a single point at a structure that r²SCAN relaxed in our DFT code, in a cell that a learned potential had quenched. A defect's structure is a minimum from a search about one site. It needn't be the lowest there, nor its charge the stable one. The cell has one defect for about 100 O, and a uniform background cancels any charge. Its O are matched to the perfect film's by the least movement, which also names any vacant site, and a distance from the defect is from the nearest of that site and its H. r²SCAN and LAK are meta-GGAs, and HSE06 is a screened hybrid. A quadrupole coupling, as NMR sees it, is C_Q = eQV_zz/h, where V_zz is the largest principal value in size of the electric field gradient at the nucleus, with the atoms at rest and no spin. η is that tensor's asymmetry, from 0 to 1, and near 1 the sign of C_Q means little. Q is 2.85783 for ²H, −25.58 for ¹⁷O, 772 for ¹¹⁵In, 107 for ⁷¹Ga and 122 for ⁶⁷Zn, in mb (Pyykkö, Mol. Phys. 116, 1328, 2018), the last good to 8%. The cores are frozen, so their polarisation is left out. The atoms described are any H, any hydroxyl's O, the nearest metal to any H on metal and, where electrons are trapped, the nearby metal or pair of metals whose spheres gain most s electrons in r²SCAN. Beside an H, those must also match the metals that hold the electrons in our DFT code. If that leaves no O or no metal, the most changed one is added, which is that within 4 Å whose 1s level the defect moves most, up or down. In, Ga and Zn count as bonded to O within 2.65, 2.35 and 2.5 Å, and to H within 2.45, 2.2 and 2.25, and H to O within 1.3. Against PySCF's r²SCAN with all electrons in 11 small molecules, the gradients at In, Ga and Zn were on average 10 to 12% too small with the usual potentials, and 2 to 4% with semicore ones, which free the next s and p shells. With either they were about 4% too small at O, and 3% too large at H. In four cells of amorphous InGaZnO₄, semicore potentials raised In's by 10%, Ga's by 9% and Zn's by 4%. No value here is corrected for that. In five defects' cells with the usual potentials, a cutoff of 600 eV or four k-points moved an element's in r²SCAN by under 1% on average. No larger cell was tried, and no second code has repeated a film. Against seven measured couplings of Zn, Ga and O in crystalline oxides and hydroxides, r²SCAN's median miss was 20%, which misses our bar of 15%, LAK's 20% and HSE06's 18%. r²SCAN's were 20 to 26% too small at three Ga, 43% at the one Zn, and up to 17% too large at three O. With semicore potentials, which we tried afterwards, its median miss was 18%. We found none at In or H, or in a film."], "members": [{"member": "cell 2, site 133, Zn 51 (3 O and 1 H)", "r²SCAN": 20.3, "LAK": 20.4, "HSE06": 21.0}, {"member": "cell 3, site 167, Zn 65 (3 O and 1 H)", "note": "Its form leaves a lasting rearrangement of the film.", "r²SCAN": 17.9, "LAK": 18.5, "HSE06": 19.1}, {"member": "cell 8, site 125, Zn 68 (3 O and 1 H)", "r²SCAN": 27.9, "LAK": 28.2, "HSE06": 29.3}], "agreement": {"margin": 0.2, "all methods": {"on_each_member's_sign": {"agree": 3, "disagree": 0}, "on_each_pair's_order": {"agree": 3, "disagree": 0}}, "LAK against r²SCAN": {"on_each_member's_sign": {"agree": 3, "disagree": 0}, "on_each_pair's_order": {"agree": 3, "disagree": 0}, "mean_difference": 0.333, "mean_absolute_difference_as_percent_of_the_mean_size": 1.5, "mean_absolute_difference_in_changes_between_members_as_percent_of_their_mean_size": 5.0}, "HSE06 against r²SCAN": {"on_each_member's_sign": {"agree": 3, "disagree": 0}, "on_each_pair's_order": {"agree": 3, "disagree": 0}, "mean_difference": 1.1, "mean_absolute_difference_as_percent_of_the_mean_size": 5.0, "mean_absolute_difference_in_changes_between_members_as_percent_of_their_mean_size": 7.0}}}, {"quantity": "the size of ⁶⁷Zn's C_Q at the nearest metal to an H on metal at charge 0, in MHz", "methods_and_checks": ["Plane-wave PAW DFT in VASP 6.6.1, with the potentials In_d, Ga_d_GW, Zn, O and H, at 450 eV, in a periodic amorphous cell of about 72 metal atoms, made self-consistent at the one k-point (¼, ¼, ¼). Each run begins with a rough one in PBEsol, which in a charged cell gives a BRMIX warning, as it starts from neutral atoms. Every run is a single point at a structure that r²SCAN relaxed in our DFT code, in a cell that a learned potential had quenched. A defect's structure is a minimum from a search about one site. It needn't be the lowest there, nor its charge the stable one. The cell has one defect for about 100 O, and a uniform background cancels any charge. Its O are matched to the perfect film's by the least movement, which also names any vacant site, and a distance from the defect is from the nearest of that site and its H. r²SCAN and LAK are meta-GGAs, and HSE06 is a screened hybrid. A quadrupole coupling, as NMR sees it, is C_Q = eQV_zz/h, where V_zz is the largest principal value in size of the electric field gradient at the nucleus, with the atoms at rest and no spin. η is that tensor's asymmetry, from 0 to 1, and near 1 the sign of C_Q means little. Q is 2.85783 for ²H, −25.58 for ¹⁷O, 772 for ¹¹⁵In, 107 for ⁷¹Ga and 122 for ⁶⁷Zn, in mb (Pyykkö, Mol. Phys. 116, 1328, 2018), the last good to 8%. The cores are frozen, so their polarisation is left out. The atoms described are any H, any hydroxyl's O, the nearest metal to any H on metal and, where electrons are trapped, the nearby metal or pair of metals whose spheres gain most s electrons in r²SCAN. Beside an H, those must also match the metals that hold the electrons in our DFT code. If that leaves no O or no metal, the most changed one is added, which is that within 4 Å whose 1s level the defect moves most, up or down. In, Ga and Zn count as bonded to O within 2.65, 2.35 and 2.5 Å, and to H within 2.45, 2.2 and 2.25, and H to O within 1.3. Against PySCF's r²SCAN with all electrons in 11 small molecules, the gradients at In, Ga and Zn were on average 10 to 12% too small with the usual potentials, and 2 to 4% with semicore ones, which free the next s and p shells. With either they were about 4% too small at O, and 3% too large at H. In four cells of amorphous InGaZnO₄, semicore potentials raised In's by 10%, Ga's by 9% and Zn's by 4%. No value here is corrected for that. In five defects' cells with the usual potentials, a cutoff of 600 eV or four k-points moved an element's in r²SCAN by under 1% on average. No larger cell was tried, and no second code has repeated a film. Against seven measured couplings of Zn, Ga and O in crystalline oxides and hydroxides, r²SCAN's median miss was 20%, which misses our bar of 15%, LAK's 20% and HSE06's 18%. r²SCAN's were 20 to 26% too small at three Ga, 43% at the one Zn, and up to 17% too large at three O. With semicore potentials, which we tried afterwards, its median miss was 18%. We found none at In or H, or in a film."], "members": [{"member": "cell 3, site 167, Zn 65 (3 O and 1 H)", "note": "Its form leaves a lasting rearrangement of the film.", "r²SCAN": 23.1, "LAK": 23.5, "HSE06": 24.1}, {"member": "cell 3, site 167, Zn 67 (4 O and 1 H)", "note": "Its form leaves a lasting rearrangement of the film.", "r²SCAN": 18.7, "LAK": 19.3, "HSE06": 19.4}, {"member": "cell 4, site 79, Zn 61 (3 O and 1 H)", "r²SCAN": 22.7, "LAK": 23.1, "HSE06": 22.9}, {"member": "cell 8, site 125, Zn 52 (3 O and 1 H)", "r²SCAN": 13.4, "LAK": 13.6, "HSE06": 14.0}, {"member": "cell 8, site 125, Zn 70 (3 O and 1 H)", "r²SCAN": 19.8, "LAK": 20.1, "HSE06": 20.5}], "agreement": {"margin": 0.2, "all methods": {"on_each_member's_sign": {"agree": 5, "disagree": 0}, "on_each_pair's_order": {"agree": 10, "disagree": 0}}, "LAK against r²SCAN": {"on_each_member's_sign": {"agree": 5, "disagree": 0}, "on_each_pair's_order": {"agree": 10, "disagree": 0}, "mean_difference": 0.38, "mean_absolute_difference_as_percent_of_the_mean_size": 1.9, "mean_absolute_difference_in_changes_between_members_as_percent_of_their_mean_size": 3.8}, "HSE06 against r²SCAN": {"on_each_member's_sign": {"agree": 5, "disagree": 0}, "on_each_pair's_order": {"agree": 10, "disagree": 0}, "mean_difference": 0.64, "mean_absolute_difference_as_percent_of_the_mean_size": 3.3, "mean_absolute_difference_in_changes_between_members_as_percent_of_their_mean_size": 7.3}}}]}